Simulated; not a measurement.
{"formula": "TiTa3Al2C2", "space_group": "P3m1", "property": "relaxed structure and formation energy", "method": {"name": "r²SCAN", "program": "dft", "known_error": "On alloys and other crystals with few anions or none in our tests, it missed measured formation enthalpies by 0.05 eV per atom and volumes by 1.5% on average. Its competing phases and elements may have used any of our builds. Put on one zero, their energies agreed within 0.13 meV per atom in nine of ten, but about one magnetic run in fifty ended in another state."}, "notes": ["A learned potential took the relaxation's first steps, and DFT finished it. No distortion of lower symmetry was looked for, except any that an order of spins or orbitals brings, so the crystal may be unstable against one.", "The values with spin–orbit coupling rest on a further run, with no atom moved. All the others leave it out.", "The hull is built from a list of measured and predicted phases of these elements, in the same method. Most of those were relaxed by a learned potential and then loosely by DFT, which in a few left the potential's cell as it was.", "In our tests the cohesive energies of 22 transition metals missed by 0.4 eV per atom on average, and a compound carries its elements' errors in proportion.", "The states at the Fermi level are averaged over about 0.1 eV.", "A label such as Ta1 counts that element's sites, in the structure's order.", "The formation energy is relative to ω-Ti (lower in r²SCAN than its usual form), bcc Ta, fcc Al and graphite.", "Our list of phases has no other structure of this formula, so none was compared."], "values": {"formation_energy_eV_per_atom": -0.665, "energy_above_hull_meV_per_atom": 9, "cohesive_energy_eV_per_atom": 7.04, "band_gap_eV": 0.0, "states_at_fermi_level_per_eV_per_atom": 0.34, "unenhanced_sommerfeld_coefficient_mJ_per_K2_per_mol_of_atoms": 0.79, "density_g_per_cm3": 9.81, "volume_Å3_per_atom": 14.14, "magnetic_order": "none", "formation_energy_with_spin_orbit_eV_per_atom": -0.669, "band_gap_with_spin_orbit_eV": 0.0, "states_at_fermi_level_with_spin_orbit_per_eV_per_atom": 0.32, "dimensions_of_bonding": 3, "is_polar": true, "nearest_neighbours_Å": {"Ti–C": 2.11, "Ta–C": 2.17, "Ta–Al": 2.85, "Ti–Al": 2.85}, "neighbours": {"Ti": "3 C at 2.11 Å, 3 Al at 2.85 Å, 3 Ta at 3.00 Å and 6 Ti at 3.06 Å", "Ta1 and Ta2": "3 C at 2.17 Å, 3 Al at 2.85 to 2.87 Å and 9 Ta at 3.06 to 3.07 Å", "Ta3": "3 C at 2.18 Å, 3 Al at 2.85 Å, 3 Ti at 3.00 Å and 6 Ta at 3.06 Å", "Al1": "6 Ta at 2.85 Å and 6 Al at 3.06 Å [anticuboctahedron]", "Al2": "3 Ti at 2.85 Å, 3 Ta at 2.87 Å and 6 Al at 3.06 Å [anticuboctahedron]", "C1": "6 Ta at 2.17 Å [CTa₆ octahedron]", "C2": "3 Ti at 2.11 Å and 3 Ta at 2.18 Å [CTi₃Ta₃ octahedron]"}, "lowest_mixture_of_other_formulas": [{"formula": "Ti2Ta4Al3C3", "space_group": "C2/c", "share_of_atoms": 0.6, "formation_energy_eV_per_atom": -0.696, "structure_is_from": "OQMD"}, {"formula": "Ta2C", "space_group": "P-3m1", "share_of_atoms": 0.15, "formation_energy_eV_per_atom": -0.698, "structure_is_from": "the Materials Project"}, {"formula": "TiTa2AlC2", "space_group": "P6_3/mmc", "share_of_atoms": 0.15, "formation_energy_eV_per_atom": -0.77, "structure_is_from": "OQMD"}, {"formula": "TaAl3", "space_group": "I4/mmm", "share_of_atoms": 0.1, "formation_energy_eV_per_atom": -0.369, "structure_is_from": "the Materials Project"}], "energy_above_that_mixture_meV_per_atom": 9}, "structure": {"cell": {"a": 3.065, "c": 13.911}, "sites": [["Ti", "1a", 0, 0, 0], ["Ta", "1a", 0, 0, 0.3229], ["Ta", "1b", "1/3", "2/3", 0.5037], ["Ta", "1b", "1/3", "2/3", 0.8257], ["Al", "1a", 0, 0, 0.6647], ["Al", "1b", "1/3", "2/3", 0.1609], ["C", "1c", "2/3", "1/3", 0.4131], ["C", "1c", "2/3", "1/3", 0.9174]], "relaxed_in": "r²SCAN", "before_relaxation": {"source": "a calculated one from the Open Quantum Materials Database", "space_group": "P3m1", "cell": {"a": 3.085, "c": 13.912}, "sites": [["Ti", "1a", 0, 0, 0], ["Ta", "1a", 0, 0, 0.3232], ["Ta", "1b", "1/3", "2/3", 0.5037], ["Ta", "1b", "1/3", "2/3", 0.826], ["Al", "1a", 0, 0, 0.6648], ["Al", "1b", "1/3", "2/3", 0.1603], ["C", "1c", "2/3", "1/3", 0.4133], ["C", "1c", "2/3", "1/3", 0.9171]]}}, "notes_on_the_results": {"notes": ["Through its 3 C, Ti shares edges with 3 Ta, and corners with 6 Ti (Ti–C–Ti 93°) and 3 Ta. Through their 3 C, Ta1 and Ta2 each share edges with 3 Ta, and corners with 9 Ta (Ta–C–Ta 90 to 180°). Through its 3 C, Ta3 shares edges with 3 Ti, and corners with 3 Ti and 6 Ta (Ta–C–Ta 89°). That count leaves out Al.", "No lower state came from starting with parallel or opposed spins."]}, "run_times": {"relaxation_and_ground_state": ["The learned potential PET-MAD, first guess at the structure, which DFT may not use (8 atoms): 11 s on 4 vCPUs (AMD EPYC).", "r²SCAN single point, 7 runs: from 7 s (8 atoms, 288 k-points, light settings) to 22 s (16 atoms, 144 k-points, spin-polarised, light settings) on 4 vCPUs (AMD EPYC), summing to 99 s.", "r²SCAN single point, 2 runs (16 atoms, 144 k-points, spin-polarised, light settings): 16 to 17 s each on 16 vCPUs.", "r²SCAN relaxation, 2 runs (8 atoms): 8 s (432 k-points, 5 steps) and 8 s (972 k-points, 3 steps) on 16 vCPUs (AMD EPYC).", "r²SCAN single point with band energies (8 atoms, 441 k-points, bands at 192 k-points): 22 s on 4 vCPUs (AMD EPYC).", "r²SCAN single point with density of states (8 atoms, 225 k-points, 1,800-point k-mesh for the density of states): 22 s on 4 vCPUs (AMD EPYC).", "r²SCAN+SOC single point with density of states (8 atoms, 225 k-points, 1,800-point k-mesh for the density of states): 14 s on 16 vCPUs (AMD EPYC).", "Together these used 27 vCPU-minutes."]}}